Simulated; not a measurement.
{"formula": "Y7PtS5", "space_group": "Cmcm", "property": "band gap", "method": {"name": "HSE06, without phonons or spin–orbit coupling, but for the values that name the coupling", "program": "dft", "known_error": "In our tests HSE06 closed several narrow gaps, of up to 0.3 eV, and an optical one of 0.75 eV. A zero can also be false where the real crystal has a lower symmetry."}, "notes": ["The calculation keeps the crystal's symmetry, so it could miss a gap that needs orbitals or charges to order, or atoms to pair."], "structure": {"cell": {"a": 3.859, "b": 12.902, "c": 23.539}, "sites": [["Y", "4c", 0, 0.4638, 0.25], ["Y", "8f", 0, 0.0903, 0.6106], ["Y", "8f", 0, 0.1925, 0.1782], ["Y", "8f", 0, 0.3622, 0.5365], ["Pt", "4c", 0, 0.8011, 0.25], ["S", "4a", 0, 0, 0], ["S", "8f", 0, 0.2753, 0.0707], ["S", "8f", 0, 0.4503, 0.641]], "relaxed_in": "r²SCAN", "starting_structure": "a calculated one from the Alexandria database"}, "values": {"band_gap_eV": 0.0, "band_gap_with_spin_orbit_eV": 0.0}, "ground_state": {"method": "r²SCAN", "program": "dft", "energy_above_hull_meV_per_atom": 2, "band_gap_eV": 0.0, "band_gap_with_spin_orbit_eV": 0.0, "magnetic_order": "none"}, "notes_on_the_results": {"notes": ["When HSE06 is made self-consistent with spin–orbit coupling, there is still no gap."]}, "run_times": {"this_property": ["HSE06 single point with band energies (26 atoms, 20 k-points, bands at 11 k-points): 50 s on 32 vCPUs (Intel Xeon).", "HSE06 single point (26 atoms, 20 k-points): 31 s on 32 vCPUs (Intel Xeon).", "r²SCAN+SOC single point with band energies (26 atoms, 48 k-points, with a search for the band edges over many further k-points): 1.7 min on 16 vCPUs (Intel Xeon).", "HSE06+SOC single point with band energies (26 atoms, 20 k-points, bands at 4 k-points): 9.4 min on 8 vCPUs (AMD EPYC).", "Together these used 2.4 vCPU-hours."]}}